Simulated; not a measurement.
{"formula": "TeSe2", "space_group": "C2", "property": "band gap under pressure", "method": {"name": "r²SCAN+rVV10, from cells of slightly less and more volume with the shape and atoms relaxed, at 0 K", "program": "dft", "known_error": "In our tests of r²SCAN on nine mostly stiff crystals without moments, the gap's dE/d ln V was on average 1.0 eV from the measured one and its dE/dP 7 meV per GPa, though a soft crystal's error per GPa can be many times that."}, "notes": ["Its molecules, chains or layers are only weakly bound to one another, so the modulus, and any slope per GPa, is rough.", "The slopes leave out spin–orbit coupling, which can change them.", "The remaining notes are on the crystal's structure and ground state.", "Without spin–orbit coupling, a narrow gap in r²SCAN+rVV10 of a compound of Sb, Te, Hg or Tl can be too wide as well as too narrow."], "values": {"gap_slope_with_pressure_meV_per_GPa": -210, "gap_slope_with_log_volume_eV": 3.59, "least_direct_gap_slope_with_log_volume_eV": 4.26, "hydrostatic_bulk_modulus_GPa": 17.1}, "structure": {"cell": {"a": 7.596, "b": 4.258, "c": 5.346, "beta": 91.08}, "sites": [["Te", "2a", 0, 0, 0], ["Se", "4c", 0.1157, 0.6172, 0.6599]], "relaxed_in": "r²SCAN+rVV10", "starting_structure": "a calculated one from the Alexandria database"}, "ground_state": {"method": "r²SCAN+rVV10", "program": "dft", "energy_above_hull_meV_per_atom": 0, "band_gap_eV": 0.76, "band_gap_with_spin_orbit_eV": 0.7, "magnetic_order": "none"}, "notes_on_the_results": {"notes": ["With 2% less and more volume (steps of 0.02 in ln V), and the shape and atoms relaxed, the pressure changes by +0.37 and −0.32 GPa, which is a bulk modulus of 17.1 GPa. Each 1% of volume changes a by 0.62%, b by 0.48% and c by −0.10%, and the angles too.", "The r²SCAN+rVV10 gap changes by −71 meV when squeezed and by +72 meV when stretched, so dE/d ln V is 3.59 eV and dE/dP is −209.6 meV per GPa.", "The least direct gap changes by −86 meV when squeezed and by +85 meV when stretched, so its dE/d ln V is 4.26 eV and its dE/dP is −248.7 meV per GPa.", "The remaining notes are on the crystal's structure and ground state.", "The crystal's relaxation began in space group P1 with 3 atoms in the primitive cell, and ended within 0.03 Å of the higher symmetry of space group C2."]}, "run_times": {"this_property": ["r²SCAN+rVV10 relaxation in a fixed cell, 9 runs (3 atoms, 504 k-points): from 11 s to 36 s (both of those: 4 steps) on 16 vCPUs, summing to 3.2 min.", "r²SCAN+rVV10 single point with band energies, 3 runs (3 atoms, 252 k-points, bands at 184 k-points): 24 to 25 s each on 4 vCPUs (Intel Xeon), summing to 73 s.", "Together these used 56 vCPU-minutes."]}}